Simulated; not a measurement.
{"formula": "PrVO4", "space_group": "P2_1/c", "property": "orbital make-up of the electronic states", "method": {"name": "r²SCAN, with Löwdin's projections of the states", "program": "our DFT code", "known_error": "In our tests on 61 crystals, our DFT code and VASP agreed within 0.05 eV on a centre and 1 point on a share nine times in ten, but another choice of orbitals often changes a share by 10 to 60% of itself, and typically moves a centre by 0.1 eV, or by 0.3 for an early metal's d and 0.7 for a metal's p."}, "notes": ["Our DFT code projects the states on free atoms' orbitals, made orthogonal by Löwdin's method, and our own script averages over energy, so counts and shares are approximate.", "A shell's centre is the mean energy of the middle 80% of its filled states, over all its element's atoms, and its marks are the means around their 10% and 90% points. Its count includes its share of the bonds, so a formally empty shell has one too.", "What a shell has below the lowest energy that is counted, as in the 2s bands of N, O and F, is left out, so its count can be short.", "Energies are from the valence-band top, and states are counted down to −12 eV. A shell may have gaps between its marks, so its centre is a mean and needn't be a level. Weight in a distant band can pull a mark far out, and the centre too.", "The shares of the highest filled and the lowest empty state are means over any states that are degenerate with them. Those within 0.3 eV can differ, since a flatter band nearby can outweigh that state.", "The rest of the states lies in shells that aren't named, such as most elements' outer s, or in no orbital, as between the atoms. Most metals' empty p shells aren't projected on, so their neighbours' counts and shares take in part of that weight.", "The d shell of Pr is wide enough to take in part of the neighbours' states, so its weight in the filled states can be too high.", "The remaining notes are on the crystal's structure and ground state.", "A real form can lie above another if it is made at high pressure or temperature. DFT can also misrank two forms, as r²SCAN puts rutile above anatase, and hcp Co above bcc.", "Pr is calculated as trivalent, with its 4f electrons held in the core, so their moment and levels are left out. Its PAW file is pslibrary's, regenerated with an added f projector that was set by agreement with VASP.", "Pr's filled 4f level can really lie above the anions' bands, and narrow the gap greatly.", "The gap in r²SCAN is usually too narrow, unless a real 4f level lies inside it."], "caution": "The crystal's structure or ground state is in some doubt; see the notes after the results.", "values": {"filled_shells": {"Pr 5d": {"electrons_per_atom": 1.1, "centre_eV": -2.58, "lower_mark_eV": -3.7, "upper_mark_eV": -0.9}, "V 3d": {"electrons_per_atom": 2.9, "centre_eV": -2.99, "lower_mark_eV": -3.7, "upper_mark_eV": -1.8}, "O 2p": {"electrons_per_atom": 4.8, "centre_eV": -1.91, "lower_mark_eV": -3.5, "upper_mark_eV": -0.5}}, "shares_within_0.3_eV_of_the_valence_band_top_percent": {"O 2p": 97, "Pr 5d": 1, "V 3d": 1, "the rest": 1}, "shares_within_0.3_eV_of_the_conduction_band_bottom_percent": {"V 3d": 69, "O 2p": 22, "Pr 5d": 6, "the rest": 3}, "shares_of_the_highest_filled_state_percent": {"O 2p": 98, "V 3d": 1, "the rest": 1}, "shares_of_the_lowest_empty_state_percent": {"V 3d": 70, "O 2p": 17, "Pr 5d": 11, "the rest": 2}}, "structure": {"cell": {"a": 6.678, "b": 7.239, "c": 8.34, "beta": 125.81}, "sites": [["Pr", "4e", 0.1771, 0.1544, 0.2774], ["V", "4e", 0.3148, 0.6636, 0.1996], ["O", "4e", 0.1141, 0.6546, 0.6129], ["O", "4e", 0.1777, 0.0034, 0.7525], ["O", "4e", 0.3471, 0.6039, 0.0194], ["O", "4e", 0.3878, 0.2185, 0.115]], "relaxed_in": "r²SCAN", "starting_structure": "a calculated one from the Materials Project"}, "ground_state": {"method": "r²SCAN", "program": "our DFT code", "energy_above_hull_meV_per_atom": 22, "magnetic_order_without_4f_moments": "none"}, "notes_on_the_results": {"notes": ["The remaining notes are on the crystal's structure and ground state.", "The crystal lies 22 meV per atom above another structure of this formula, one from the Materials Project in space group I4_1/amd."]}, "run_times": {"this_property": ["Our DFT code, r²SCAN single point with density of states (24 atoms, 4×4×4 k-mesh, 576-point k-mesh for the density of states): 48 s on 16 vCPUs (AMD EPYC)."]}}